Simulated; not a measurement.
{"formula": "Na14Mg2Te9", "space_group": "P-3", "property": "point defect", "of": {"defect": "Ca on Na's site", "site": ["Na", "6g", 0.0241, 0.3498, 0.0891]}, "method": {"name": "r²SCAN+rVV10 supercell at one k-point, searched from several starting structures in PBEsol, corrected for its size, and set against HSE06's band edges", "program": "VASP 6.6.1, with our DFT code for the band edges and the permittivity, and pydefect 0.10.1 for the correction"}, "notes": ["The remaining notes are on the crystal's structure and ground state.", "The gap in r²SCAN+rVV10 is typically 20 to 30% too narrow, by our tests.", "With spin–orbit coupling a gap in r²SCAN+rVV10 is usually too narrow, so it needn't be nearer the real one than the gap without."], "caution": "Some of these results are doubtful; see the notes after them.", "structure": {"cell": {"a": 8.786, "c": 12.303}, "sites": [["Na", "2c", 0, 0, 0.251], ["Na", "6g", 0.0241, 0.3498, 0.0891], ["Na", "6g", 0.0538, 0.682, 0.4078], ["Mg", "2d", "1/3", "2/3", 0.7422], ["Te", "1a", 0, 0, 0], ["Te", "2d", "1/3", "2/3", 0.9715], ["Te", "6g", 0.0465, 0.6938, 0.6629]], "relaxed_in": "r²SCAN+rVV10", "starting_structure": "a calculated one from the Alexandria database"}, "values": {"host_band_gap_eV": 3.03, "stable_charges": [1, 0], "transition_levels": [{"charges": "+1/0", "above_valence_band_eV": 2.95, "below_conduction_band_eV": 0.08, "kind": "shallow donor"}], "formation_energy_with_fermi_level_at_valence_band_top_eV": {"+1": -1.38, "0": 1.58}, "formation_energy_with_fermi_level_in_mid_gap_eV": 0.14, "growth_for_these_energies": {"favours_the_defect": "most", "chemical_potentials_from_elements_at_0_K_eV": {"Ca": -1.72, "Na": -0.59}, "in_equilibrium_with": ["the phases into which the crystal would decompose, in its place", "elemental Mg", "solid Na₂Te from the Materials Project", "solid Na₆MgTe₄ (structure by analogy)", "solid CaTe from the Materials Project"]}}, "ground_state": {"method": "r²SCAN+rVV10", "program": "our DFT code", "energy_above_hull_meV_per_atom": 7, "magnetic_order": "none"}, "notes_on_the_results": {"notes": ["Charges from +1 to −1 were calculated, in a supercell of 75 atoms whose images lie 15.1 Å apart. There, at one mean-value k-point, away from Γ, VASP relaxed twelve defect structures with PBEsol, and then, with r²SCAN+rVV10, the best at each charge that the defect held. A relaxation stops, often at its first step in the second functional, once it is predicted to gain under 4 meV more in the first or 8 meV in the second, and that gain is counted. One that runs out of steps may have up to 50 meV left. The size correction (after Kumagai and Oba) uses a static permittivity of 6.5 to 6.7 by axis. Of three sites it is on the one that is lowest at a charge of +1, by 0.05 and 0.07 eV in PBEsol. Its other charges were started only there, and on another site its levels may differ.", "Aligned by the mean electrostatic potential, HSE06's valence-band top lies 0.27 eV below r²SCAN+rVV10's, and its conduction-band bottom 0.04 eV above r²SCAN+rVV10's, whose gap is 2.72 eV with the supercell's settings. These values leave out spin–orbit coupling, which narrows the ground state's gap by 0.23 eV. Unless it is said below, a deep level stays put while those edges move, so its depth changes by that edge's shift.", "The level (+1/0) is shallow: no deeper state of its electron was found by a search that began in PBEsol, and a hydrogen-like model with a calculated band mass of 0.25 free-electron masses binds it by roughly 0.077 eV.", "At a charge of +1, it has 4 Te at 3.09 Å, 4 Na at 3.70 to 3.84 Å and 1 Mg at 3.77 Å, where Na had 4 Te at 3.10 to 3.17 Å, 4 Na at 3.58 to 3.70 Å and 1 Mg at 3.71 Å.", "These energies put the crystal 7 meV per atom above its competing phases of other formulas, which is within the functional's error, so it is taken as level with them, which narrows the chemical potentials' range or fixes them.", "At a charge of −1 the extra electrons spread widely from each of the search's usual starting structures that settled in PBEsol, whose conduction band lies too low. So four distorted starting structures were relaxed again at a k-point where that band lies 0.46 eV higher. None gave a settled structure with those electrons localised in the gap. A DX centre isn't ruled out.", "With the Fermi level less than 1.38 eV above the valence-band top its energy is below zero, so it would form until it had pushed the Fermi level back.", "Only the nearest neighbours are listed, so longer bonds may be left out. HSE06 often makes so wide a gap too narrow, by a few tenths of an eV or, in the widest, by over 2 eV, so levels may lie further from one edge or both than is given, and one just inside the true gap may be missed. The edges' error also passes into the formation energies of charged states, and of those with a shallow or localised carrier.", "The remaining notes are on the crystal's structure and ground state.", "The ground state's band edges weren't searched for again with spin–orbit coupling, so its gap with that may be too wide."], "on_the_method": {"known_error": "Twenty donors' levels were 0.15 eV from measured ones on average, but the seven deeper than 0.1 eV were 0.4 off and the worst 1.4; formation energies were 0.5 eV off for Schottky and Frenkel pairs, nearly all in halides, and a like calculation of neutral oxygen vacancies was 0.8 eV off."}}, "run_times": {"this_property": ["Our DFT code, r²SCAN single point (25 atoms, 18 k-points): 22 s on 4 vCPUs (Intel Xeon).", "Our DFT code, r²SCAN single point (25 atoms, 48 k-points): 14 s on 16 vCPUs (Intel Xeon).", "Our DFT code, r²SCAN single point with band energies, 3 runs (25 atoms): from 15 s (24 k-points, bands at 4 k-points) to 28 s (18 k-points, bands at 37 k-points) on 16 vCPUs (Intel Xeon), summing to 67 s.", "Our DFT code, HSE06 single point with band energies (25 atoms, 18 k-points, bands at 2 k-points): 3.5 min on 32 vCPUs (Intel Xeon).", "Our DFT code, r²SCAN DFPT Γ-point phonons, permittivity and Born charges with their ground state (25 atoms, 18 k-points, further k-points of its own for the field's response): 3.1 min on 16 vCPUs (Intel Xeon).", "pydefect, finite-size charge corrections, 11 runs: 2 s each on 4 vCPUs (AMD EPYC), summing to 22 s.", "Its runs, timed or not, include those on the perfect crystal, and any on an element, but not those behind its hull of competing phases."]}}